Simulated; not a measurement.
{"formula": "KZnBP2O8", "space_group": "C2/c", "property": "band gap", "method": {"name": "HSE06, without phonons or spin–orbit coupling, but for the values that name the coupling", "program": "dft"}, "notes": ["Coordinates of k are in the reciprocal axes of the conventional cell."], "values": {"band_gap_eV": 6.85, "gap_type": "indirect, but nearly direct", "valence_top_at": "zone-boundary point k = (0, 1, 0)", "conduction_bottom_at": "Γ", "least_direct_gap_eV": 6.87, "least_direct_gap_at": "Γ", "band_gap_with_spin_orbit_eV": 6.85}, "structure": {"cell": {"a": 12.571, "b": 12.775, "c": 8.442, "beta": 91.24}, "sites": [["K", "4e", 0, 0.0332, 0.25], ["K", "4e", 0, 0.4035, 0.25], ["Zn", "8f", 0.1251, 0.1885, 0.5627], ["B", "8f", 0.1841, 0.3903, 0.9256], ["P", "8f", 0.1298, 0.1802, 0.9394], ["P", "8f", 0.1913, 0.418, 0.5918], ["O", "8f", 0.0194, 0.135, 0.9631], ["O", "8f", 0.1246, 0.2987, 0.9819], ["O", "8f", 0.1356, 0.332, 0.4957], ["O", "8f", 0.1483, 0.4752, 0.0294], ["O", "8f", 0.1501, 0.4171, 0.7637], ["O", "8f", 0.1737, 0.1618, 0.7766], ["O", "8f", 0.1886, 0.0902, 0.4151], ["O", "8f", 0.2015, 0.1257, 0.0677]], "relaxed_in": "r²SCAN", "starting_structure": "a measured one from the Crystallography Open Database"}, "ground_state": {"method": "r²SCAN", "program": "dft", "energy_above_hull_meV_per_atom": 0, "band_gap_eV": 5.56, "magnetic_order": "none"}, "notes_on_the_results": {"notes": ["Spin–orbit coupling doesn't change the gap in r²SCAN on this structure, and so is taken not to change HSE06's."], "on_the_method": {"known_error": "In our tests on 19 crystals other than halides to which it gave over 6 eV, HSE06 missed the measured gap, mostly an edge of absorption, by 0.65 eV on average, and was usually too narrow."}}, "run_times": {"this_property": ["HSE06 single point with band energies (52 atoms, 12 k-points, bands at 4 k-points): 34 s on 32 vCPUs (AMD EPYC).", "r²SCAN+SOC single point with band energies (52 atoms, 16 k-points, with a search for the band edges over many further k-points): 51 s on 16 vCPUs (AMD EPYC).", "Together these used 32 vCPU-minutes.", "Of these, the runs added for a study of the band edges with spin–orbit coupling (methods run: r²SCAN+SOC) used 14 vCPU-minutes.", "A calculation may also rest on runs that weren't added for it."]}}